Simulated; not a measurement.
{"formula": "Li3TaO4", "space_group": "P2/c", "property": "orbital make-up of the electronic states", "method": {"name": "r²SCAN, with Löwdin's projections of the states", "program": "our DFT code", "known_error": "In our tests on 61 crystals, our DFT code and VASP agreed within 0.05 eV on a centre and 1 point on a share nine times in ten, but another choice of orbitals often changes a share by 10 to 60% of itself, and typically moves a centre by 0.1 eV, or by 0.3 for an early metal's d and 0.7 for a metal's p."}, "notes": ["Our DFT code projects the states on free atoms' orbitals, made orthogonal by Löwdin's method, and our own script averages over energy, so counts and shares are approximate.", "A shell's centre is the mean energy of the middle 80% of its filled states, over all its element's atoms, and its marks are the means around their 10% and 90% points. Its count includes its share of the bonds, so a formally empty shell has one too.", "What a shell has below the lowest energy that is counted, as in the 2s bands of N, O and F, is left out, so its count can be short.", "Energies are from the valence-band top, and states are counted down to −12 eV. A shell may have gaps between its marks, so its centre is a mean and needn't be a level. Weight in a distant band can pull a mark far out, and the centre too.", "The shares of the highest filled and the lowest empty state are means over any states that are degenerate with them. Those within 0.3 eV can differ, since a flatter band nearby can outweigh that state.", "The rest of the states lies in shells that aren't named, such as most elements' outer s, or in no orbital, as between the atoms. Most metals' empty p shells aren't projected on, so their neighbours' counts and shares take in part of that weight.", "These states are calculated without spin–orbit coupling, which would split Ta 5d.", "The remaining notes are on the crystal's structure and ground state.", "A crystal with this formula and space group has been made, but this one began from another, predicted structure, and needn't have the same arrangement of atoms.", "In a wide-gap oxide of Ti, V, Nb, Ta, Mo or W, the gap in r²SCAN is typically 0 to 15% below the measured edge of absorption, by our tests."], "structure": {"cell": {"a": 5.106, "b": 6.03, "c": 5.107, "beta": 108.66}, "sites": [["Li", "2e", 0, 0.082, 0.25], ["Li", "2e", 0, 0.6318, 0.25], ["Li", "2f", 0.5, 0.8753, 0.25], ["Ta", "2f", 0.5, 0.3444, 0.25], ["O", "4g", 0.2569, 0.1366, 0.019], ["O", "4g", 0.276, 0.3921, 0.4997]], "relaxed_in": "r²SCAN", "starting_structure": "a calculated one from the Open Quantum Materials Database"}, "values": {"filled_shells": {"Ta 5d": {"electrons_per_atom": 2.4, "centre_eV": -3.33, "lower_mark_eV": -4.3, "upper_mark_eV": -1.7}, "O 2p": {"electrons_per_atom": 5.1, "centre_eV": -1.81, "lower_mark_eV": -3.9, "upper_mark_eV": -0.3}}, "shares_within_0.3_eV_of_the_valence_band_top_percent": {"O 2p": 98, "Ta 5d": 1, "the rest": 2}, "shares_within_0.3_eV_of_the_conduction_band_bottom_percent": {"Ta 5d": 70, "O 2p": 24, "the rest": 6}, "shares_of_the_highest_filled_state_percent": {"O 2p": 98, "the rest": 2}, "shares_of_the_lowest_empty_state_percent": {"Ta 5d": 70, "O 2p": 22, "the rest": 8}}, "ground_state": {"method": "r²SCAN", "program": "our DFT code", "energy_above_hull_meV_per_atom": 0, "magnetic_order": "none"}, "run_times": {"this_property": ["Our DFT code, r²SCAN single point with density of states (16 atoms, 100 k-points, 1,296-point k-mesh for the density of states): 20 s on 16 vCPUs (AMD EPYC)."]}}